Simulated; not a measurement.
{"formula": "BaZnF4", "space_group": "Cmc2_1", "property": "relaxed structure and ground state", "method": {"name": "r²SCANh", "program": "dft", "in_general": "The crystal is relaxed with density functional theory in a plane-wave PAW code, using r²SCANh, a hybrid of r²SCAN with a tenth of exact exchange, with spin. DFT starts from a learned potential's guess (PET-MAD or PET-OMat) where that lies near the starting structure, and from the starting structure too where the guess goes far. A few collinear magnetic orders are tried wherever a moment survives, and the relaxation keeps the starting symmetry unless such an order lowers it. All this is at 0 K, for perfectly ordered crystals, without zero-point energy, spin–orbit coupling, a Hubbard U or long-range dispersion forces. Here r²SCAN relaxes each crystal first and searches its magnetic orders. r²SCANh then relaxes it again on a coarser k-mesh, and its energy is corrected to the usual mesh by the change that r²SCAN shows between the two. That leaves an error of about 2 meV per atom in an insulator, and up to 20 in a metal. Where both functionals give a crystal no moments and a gap of over 0.15 eV, and r²SCAN shows that the coarser mesh displaces its structure, that is corrected in the same way."}, "structure": {"cell": {"a": 4.201, "b": 14.481, "c": 5.815}, "sites": [["Ba", "4a", 0, 0.1467, 0], ["Zn", "4a", 0, 0.4123, 0.0379], ["F", "4a", 0, 0.0779, 0.549], ["F", "4a", 0, 0.3013, 0.2395], ["F", "4a", 0, 0.3314, 0.7678], ["F", "4a", 0, 0.4717, 0.3616]], "relaxed_in": "r²SCANh", "starting_structure": "a measured one from the Crystallography Open Database", "before_relaxation": {"space_group": "Cmc2_1", "cell": {"a": 4.204, "b": 14.573, "c": 5.848}, "sites": [["Ba", "4a", 0, 0.1474, 0], ["Zn", "4a", 0, 0.413, 0.037], ["F", "4a", 0, 0.0807, 0.5455], ["F", "4a", 0, 0.3022, 0.2374], ["F", "4a", 0, 0.3336, 0.7662], ["F", "4a", 0, 0.4712, 0.3626]]}}, "values": {"volume_Å3_per_atom": 14.74, "density_g_per_cm3": 5.23, "formation_energy_eV_per_atom": -3.456, "band_gap_eV": 6.63, "least_direct_gap_eV": 6.63, "magnetic_order": "none"}, "measured": ["Measured at 290 K: a = 4.204 Å, b = 14.573 Å and c = 5.848 Å (Posse et al., Acta Crystallographica B, 2009; COD 2104455). The relaxed volume is 1.3% smaller. In the measured cell, the relaxed fractional coordinates put every atom within 0.05 Å of its measured place."], "notes_on_the_results": {"notes": ["Relaxed BaZnF₄: space group Cmc2_1, 12 atoms in the primitive cell, 14.74 Å³ per atom, 5.23 g/cm³", "Neighbours: Ba has 11 F at 2.63 to 3.34 Å [2 more F at 3.91 Å]. Zn has 6 F at 1.96 to 2.11 Å [ZnF₆ octahedron, angles 78 to 97°]. F1 has 2 Zn at 2.11 Å (172° apart) and 3 Ba (1 at 2.81, 1 at 3.26 and 1 at 3.34 Å). F2 has 1 Zn at 1.99 Å and 3 Ba (1 at 2.64 and 2 at 2.70 Å). F3 has 1 Zn at 1.96 Å and 3 Ba (2 at 2.63 and 1 at 3.00 Å). F4 has 2 Zn at 1.97 and 2.07 Å (146° apart) and 2 Ba at 2.83 Å. The shortest Ba–Zn distance is 3.52 Å and Zn–Zn 3.86 Å.", "Formation energy: −3.456 eV per atom, from bcc Ba (space group Im-3m), hcp Zn (space group P6_3/mmc) and F₂ molecules.", "Magnetism: no moments.", "r²SCAN had relaxed the crystal to 14.82 Å³ per atom.", "Band gap (r²SCANh): 6.63 eV, direct, at Γ. On this structure r²SCAN's gap is 5.45 eV, and direct."]}, "run_times": {"this_calculation": ["r²SCAN single point, 4 runs (12 atoms): from 4 s (36 k-points) to 19 s (48 k-points, spin-polarised) on 4 vCPUs (AMD EPYC), summing to 47 s.", "r²SCAN relaxation (12 atoms, 48 k-points, 7 steps): 30 s on 4 vCPUs (AMD EPYC).", "r²SCANh relaxation (12 atoms, 36 k-points, 4 steps): 65 s on 16 vCPUs (AMD EPYC).", "r²SCAN single point with band energies, 2 runs (12 atoms, 48 k-points): 8 s (bands at 28 k-points) and 15 s (bands at 82 k-points) on 4 vCPUs (AMD EPYC).", "r²SCANh single point with band energies (12 atoms, 36 k-points, bands at 3 k-points): 31 s on 16 vCPUs (AMD EPYC).", "Together these used 32 vCPU-minutes."]}}